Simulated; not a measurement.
{"formula": "HfZr", "space_group": "C2/m", "property": "plasma frequency and Fermi velocity", "method": {"name": "r²SCAN", "program": "The DFT code and BoltzTraP2 26.3.1", "known_error": "In our tests on 28 metals, its plasma frequencies missed the measured ones by 13% in the median and were mostly too high, most of all in the magnets Fe and FeSn, at 1.7 and 2.6 times the measured."}, "notes": ["BoltzTraP2 interpolated the bands from 1640 irreducible k-points. The sums over the Fermi surface are at 300 K, without spin–orbit coupling. The plasma frequency is Drude's, unscreened. All electrons are taken to have one mean free path λ, which isn't calculated. Correlations that make electrons heavier are left out."], "values": {"plasma_frequency_eV": 4.04, "rms_fermi_velocity_1e5_m_per_s": 4.62, "resistivity_times_mean_free_path_1e-16_ohm_m2": 14.6, "lowest_plasma_frequency_eV": 3.99, "highest_plasma_frequency_eV": 4.14, "resistivity_times_mean_free_path_along_best_axis_1e-16_ohm_m2": 12.8, "resistivity_times_mean_free_path_along_worst_axis_1e-16_ohm_m2": 15.8}, "structure": {"cell": {"a": 11.612, "b": 3.22, "c": 5.588, "beta": 118.6}, "sites": [["Hf", "4i", 0.1262, 0, 0.4611], ["Zr", "4i", 0.3764, 0, 0.0436]], "relaxed_in": "r²SCAN", "starting_structure": "a calculated one from the Alexandria database"}, "ground_state": {"method": "r²SCAN", "program": "dft", "energy_above_hull_meV_per_atom": 35, "magnetic_order": "none"}, "notes_on_the_results": {"notes": ["The plasma frequency is 4.14 eV normal to the bc plane, 4.00 along c and 3.99 along b, with a root mean square of 4.04. On their own k-mesh, these sums have 0.67 states per eV and atom at the Fermi level.", "The resistivity times λ is 12.8 × 10⁻¹⁶ Ω m² normal to the bc plane, 15.7 along b and 15.8 along c, with a harmonic mean of 14.6."]}, "run_times": {"this_property": ["r²SCAN single point with band energies, 3 runs (4 atoms, 480 k-points): from 20 s (bands at 320 k-points) to 26 s (bands at 218 k-points) on 4 vCPUs (Intel Xeon), summing to 71 s.", "r²SCAN single point with band energies, 2 runs (4 atoms, 480 k-points): 6 s (bands at 614 k-points) and 8 s (bands at 1,640 k-points) on 16 vCPUs (AMD EPYC).", "BoltzTraP2, band interpolation and Boltzmann transport, 3 runs (4 atoms, 6 bands): from 5 s (218 irreducible k-points) to 12 s (1,640 irreducible k-points) on 4 vCPUs (Intel Xeon), summing to 23 s.", "Together these used 10 vCPU-minutes."]}}